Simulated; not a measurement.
{"formula": "TiSi", "space_group": "Pnma", "property": "Seebeck coefficient against doping and temperature", "of": {"carriers": "electrons"}, "method": {"name": "Boltzmann equation at a constant relaxation time, on HSE06's bands with spin–orbit coupling, as our own script fitted them to its levels and r²SCAN's", "program": "The DFT code and BoltzTraP2 26.3.1", "known_error": "In our tests on five undoped semimetals at 300 K, it had the wrong sign in two, and missed the measured coefficients by 8 to 79 μV/K, while it gave another, Fe₂VAl, a false gap of about 1 eV. Our only test on a doped crystal whose bands overlap by over 0.1 eV in r²SCAN was Cu₃SbSe₄, which is really a semiconductor, and there it missed measured coefficients by up to 370 μV/K."}, "notes": ["BoltzTraP2 interpolated the bands from 845 k-points that symmetry leaves distinct, and misses further points near the edges by about 9 meV.", "Each mass is that of one parabolic band with as many electrons and the same conductivity or Seebeck coefficient. Those are of the electrons alone, and count the undoped crystal's own among them.", "The values without an axis are for grains of all orientations side by side.", "While one sign of carrier conducts, the coefficient depends on how the relaxation time changes with energy, and not on its length. The second set of values has scattering in proportion to the density of states, which in doped crystals missed measurements by more, nearly always falling short, and sometimes had the wrong sign. Among undoped semimetals it had the measured sign in CoSi, NbP, NbAs and TaAs, but on r²SCAN's bands not in Fe₂VAl.", "Doping only moves the Fermi level in the static crystal's bands, which is crude at 10²¹ per cm³. Phonon drag and polarons are left out, and whether the crystal can be so doped or so heated isn't calculated."], "caution": "Some of these results are doubtful; see the notes after them.", "values": {"net_doping_per_cm3": [1e+18, 1e+19, 1e+20, 1e+21], "seebeck_coefficient_microvolt_per_K": {"300 K": [-12, -12, -13, -21], "600 K": [-18, -18, -20, -34], "900 K": [-18, -18, -20, -36]}, "seebeck_coefficient_with_scattering_by_density_of_states_microvolt_per_K": {"300 K": [-8, -8, -8, -7], "600 K": [-12, -12, -13, -14], "900 K": [-15, -15, -15, -16]}, "seebeck_coefficient_by_axis_microvolt_per_K": {"a": {"300 K": [-11, -11, -12, -19], "600 K": [-16, -17, -18, -29], "900 K": [-16, -17, -18, -31]}, "b": {"300 K": [-6, -6, -7, -13], "600 K": [-3, -3, -5, -20], "900 K": [3, 3, 1, -17]}, "c": {"300 K": [-20, -20, -22, -31], "600 K": [-35, -35, -37, -50], "900 K": [-40, -40, -43, -56]}}, "conductivity_over_relaxation_time_1e18_per_ohm_m_s": {"300 K": [120, 120, 130, 150], "600 K": [130, 130, 140, 160], "900 K": [150, 150, 150, 170]}, "conductivity_over_relaxation_time_by_axis_1e18_per_ohm_m_s": {"a": {"300 K": [120, 120, 120, 150], "600 K": [130, 130, 130, 150], "900 K": [140, 140, 140, 160]}, "b": {"300 K": [130, 130, 130, 140], "600 K": [140, 140, 140, 150], "900 K": [150, 150, 150, 160]}, "c": {"300 K": [120, 120, 120, 160], "600 K": [130, 130, 140, 170], "900 K": [150, 150, 150, 180]}}, "undoped_seebeck_coefficient_microvolt_per_K": {"300 K": -12, "600 K": -18, "900 K": -18}, "undoped_seebeck_coefficient_with_scattering_by_density_of_states_microvolt_per_K": {"300 K": -8, "600 K": -12, "900 K": -15}, "undoped_seebeck_coefficient_by_axis_microvolt_per_K": {"a": {"300 K": -11, "600 K": -16, "900 K": -16}, "b": {"300 K": -6, "600 K": -3, "900 K": 3}, "c": {"300 K": -20, "600 K": -35, "900 K": -40}}, "undoped_conductivity_over_relaxation_time_1e18_per_ohm_m_s": {"300 K": 120, "600 K": 130, "900 K": 150}, "undoped_conductivity_over_relaxation_time_by_axis_1e18_per_ohm_m_s": {"a": {"300 K": 120, "600 K": 130, "900 K": 140}, "b": {"300 K": 130, "600 K": 140, "900 K": 150}, "c": {"300 K": 120, "600 K": 130, "900 K": 150}}, "undoped_carriers_of_each_sign_per_cm3": {"300 K": 5.4e+20, "600 K": 6.7e+20, "900 K": 8.7e+20}, "fermi_level_above_the_conduction_band_bottom_eV": {"300 K": [0.21, 0.22, 0.22, 0.3], "600 K": [0.21, 0.21, 0.22, 0.29], "900 K": [0.21, 0.21, 0.22, 0.29]}, "conductivity_mass_in_electron_masses": {"300 K": [0.19, 0.19, 0.2, 0.25], "600 K": [0.23, 0.23, 0.23, 0.28], "900 K": [0.27, 0.27, 0.28, 0.32]}, "seebeck_mass_in_electron_masses": {"300 K": [1.2, 1.2, 1.2, 1.4], "600 K": [1.3, 1.3, 1.3, 1.4], "900 K": [1.4, 1.4, 1.4, 1.4]}, "highest_power_factor_over_relaxation_time_1e10_W_per_m_K2_s": {"300 K": 6.9, "600 K": 18, "900 K": 21}, "doping_at_that_power_factor_per_cm3": {"300 K": 1e+21, "600 K": 1e+21, "900 K": 1e+21}, "seebeck_coefficient_at_that_power_factor_microvolt_per_K": {"300 K": -21, "600 K": -34, "900 K": -36}, "overlap_of_these_bands_eV": 0.39}, "structure": {"cell": {"a": 6.513, "b": 3.628, "c": 4.99}, "sites": [["Ti", "4c", 0.1759, 0.25, 0.1282], ["Si", "4c", 0.044, 0.25, 0.6449]], "relaxed_in": "r²SCAN", "starting_structure": "a calculated one from the Materials Project"}, "ground_state": {"method": "r²SCAN", "program": "dft", "energy_above_hull_meV_per_atom": 0, "magnetic_order": "none"}, "notes_on_the_results": {"notes": ["The bands are r²SCAN's, corrected by a fit to HSE06's own levels at 91 k-points. Near the edges the fit misses a point that is left out of it by about 26 meV, on average.", "The bands have an overlap of 0.39 eV, against an overlap of 0.36 eV in r²SCAN with spin–orbit coupling. A narrow gap or an overlap can change much with the method, and these results with it.", "Within 0.3 eV of their bottom, the conduction bands have minima at a point near k = (0.02, 0.46, 0.42) (4 valleys), at a point near k = (0.3, 0.08, 0.26) (8 valleys, 0.05 eV higher), at a point near k = (0, 0, 0.31) (2 valleys, 0.09 eV higher) and at a point near k = (0.18, 0.11, 0) (4 valleys, 0.11 eV higher). Here k is in the reciprocal axes of the conventional cell. Near the valence band's top the fit misses one of HSE06's own levels by 27 meV. Valleys with a barrier of under 15 meV between them count as one.", "If the real crystal has a gap, even HSE06 may leave it too narrow or closed, since the structure was relaxed without one, which can move the bonds that set it.", "The undoped crystal's own electrons and holes change the coefficient by 10 μV/K or more up to 10²¹ per cm³ at 300 K, up to 10²¹ at 600 K and up to 10²¹ at 900 K, and the second set's often at heavier doping and lower temperature too. Those values hang on the overlap, and on giving electrons and holes the same relaxation time.", "The undoped values hang on the overlap, and the coefficient above all on the assumption that electrons and holes have the same relaxation time.", "The highest power factor is sought among the dopings of 10¹⁷ to 10²¹ per cm³ that give the coefficient the carriers' own sign, and leave the Fermi level within 0.5 eV of the overlap. At 300, 600 and 900 K it is still rising at one of those limits. At 300, 600 and 900 K its coefficient is under 100 μV/K in size, so the carriers' own conduction of heat would leave a poor thermoelectric."]}, "run_times": {"this_property": ["r²SCAN+SOC single point with band energies, 11 runs (8 atoms, 450 k-points): from 23 s (bands at 22 k-points) to 79 s (bands at 142 k-points) on 16 vCPUs, summing to 7.9 min.", "Gaussian-process model of a hybrid's correction to the bands, 5 runs: 3 to 5 s each on 4 vCPUs, summing to 18 s.", "HSE06+SOC single point with band energies, 4 runs (8 atoms, 64 k-points, light settings): from 4.8 min to 12 min (both of those: bands at 16 k-points) on 16 vCPUs, summing to 35 min.", "BoltzTraP2, band interpolation and Boltzmann transport (8 atoms, 10 bands, 845 irreducible k-points): 45 s on 4 vCPUs (AMD EPYC).", "BoltzTraP2, band interpolation and search for valleys (8 atoms, 10 bands, 845 irreducible k-points): 40 s on 4 vCPUs (AMD EPYC).", "Together these used 12 vCPU-hours."]}}